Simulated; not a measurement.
{"formula": "Sc5Mg2Fe2", "space_group": "Cmce", "property": "electric field gradients and quadrupole couplings", "method": {"name": "r²SCAN", "program": "dft", "known_error": "In our tests on 74 crystals, none a known magnet or with a U, 83 quadrupole couplings lay typically 10% from the measured ones, but small ones can be far off, and in four salts with nearly degenerate d orbitals Fe's Mössbauer splittings were mostly 1.6 to 3 times too large."}, "notes": ["The gradients are for atoms at rest. Vzz is the tensor's principal value of largest size. A coupling is the size of eQVzz/h, for the isotope's tabulated quadrupole moment Q (Stone, IAEA, INDC(NDS)-0833, 2021). A site's number counts its element's sites in the structure's order.", "The gradients are those of the magnetic state, whose order, uneven filling of the orbitals or slight distortion can give a site a gradient or an asymmetry that the structure's symmetry forbids. Where it makes a site's atoms differ, the largest is given. An NQR line leaves out the hyperfine field of that order, which would split it.", "The remaining notes are on the crystal's structure and ground state.", "r²SCAN puts the magnetic metals Cr, Fe and Co too low in energy beside many of their compounds, so one that has been made can seem unstable, most of all where that element is among its competing phases.", "r²SCAN can give a metal moments that are too large, or that the real one lacks, and can choose the wrong order."], "caution": "Some of these results are doubtful; see the notes after them.", "values": {"sites": {"Sc1": {"Vzz_1e21_V_per_m2": 3.25, "asymmetry": 0.03, "Vzz_axis": "along a", "isotope": "45Sc", "quadrupole_coupling_size_MHz": 17.3, "highest_NQR_line_MHz": 3.71}, "Sc2": {"Vzz_1e21_V_per_m2": -1.45, "asymmetry": 0.28, "Vzz_axis": "at 43° to its shortest bond (to Fe)", "isotope": "45Sc", "quadrupole_coupling_size_MHz": 7.69, "highest_NQR_line_MHz": 1.64}, "Mg": {"Vzz_1e21_V_per_m2": -0.88, "asymmetry": 0.2, "isotope": "25Mg", "quadrupole_coupling_size_MHz": 4.26, "highest_NQR_line_MHz": 1.27}, "Fe": {"Vzz_1e21_V_per_m2": 1.36, "asymmetry": 0.92}}}, "structure": {"cell": {"a": 17.073, "b": 6.779, "c": 6.755}, "sites": [["Sc", "4a", 0, 0, 0], ["Sc", "16g", 0.1132, 0.1916, 0.3113], ["Mg", "8d", 0.235, 0, 0], ["Fe", "8f", 0, 0.1116, 0.6102]], "relaxed_in": "r²SCAN", "starting_structure": "a calculated one from the Alexandria database"}, "ground_state": {"method": "r²SCAN", "program": "dft", "energy_above_hull_meV_per_atom": 107, "magnetic_order": "ferromagnetic", "kind_of_order_is_decided_in_this_method": false}, "notes_on_the_results": {"notes": ["At Mg and Fe, a coarser mesh of k-points may change the gradient by up to a quarter, or by 0.04 × 10²¹ V/m² where it is small.", "Where the asymmetry is near 1, Vzz's sign and axis say little.", "The remaining notes are on the crystal's structure and ground state.", "The magnetic order is undecided, since the lowest states are too close to rank with confidence."]}, "run_times": {"this_property": ["r²SCAN single point with electric field gradients, 2 runs (18 atoms, spin-polarised): 42 s (216 k-points) and 2.2 min (504 k-points) on 16 vCPUs."]}}